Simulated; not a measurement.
{"formula": "SrZn6", "space_group": "Pnma", "property": "orbital make-up of the electronic states", "method": {"name": "r²SCAN, with Löwdin's projections of the states", "program": "our DFT code", "known_error": "In our tests on 61 crystals, our DFT code and VASP agreed within 0.05 eV on a centre and 1 point on a share nine times in ten, but another choice of orbitals often changes a share by 10 to 60% of itself, and typically moves a centre by 0.1 eV, or by 0.3 for an early metal's d and 0.7 for a metal's p."}, "notes": ["Our DFT code projects the states on free atoms' orbitals, made orthogonal by Löwdin's method, and our own script averages over energy, so counts and shares are approximate.", "A shell's centre is the mean energy of the middle 80% of its filled states, over all its element's atoms, and its marks are the means around their 10% and 90% points. Its count includes its share of the bonds, so a formally empty shell has one too.", "In our tests against measurement (in arXiv:1505.05245 and arXiv:2007.11150), r²SCAN put the d states of Zn and Cd 1.6 to 3.2 eV too high.", "Energies are from the Fermi level, and states are counted down to −17 eV. A shell may have gaps between its marks, so its centre is a mean and needn't be a level. Weight in a distant band can pull a mark far out, and the centre too.", "Densities of states are of both spins, and are converged to about 5%, except beside narrow peaks and in dips. Those at the Fermi level are averaged over about 0.1 eV, so beside a steep edge they take in its tail.", "The empty d shell of Sr is projected on for the shares, and not for the counts.", "The d shell of Sr is wide enough to take in part of the neighbours' states, so its weight at the Fermi level can be too high."], "caution": "Some of these results are doubtful; see the notes after them.", "structure": {"cell": {"a": 8.585, "b": 5.253, "c": 10.763}, "sites": [["Sr", "4c", 0.2373, 0.25, 0.0595], ["Zn", "4c", 0.0819, 0.25, 0.5203], ["Zn", "4c", 0.1875, 0.25, 0.7506], ["Zn", "4c", 0.3632, 0.25, 0.361], ["Zn", "4c", 0.4395, 0.25, 0.5986], ["Zn", "8d", 0.0674, 0.0108, 0.3108]], "relaxed_in": "r²SCAN", "starting_structure": "a calculated one from the Alexandria database"}, "values": {"filled_shells": {"Zn 3d": {"electrons_per_atom": 10.0, "centre_eV": -7.76, "lower_mark_eV": -8.3, "upper_mark_eV": -7.3}}, "states_at_the_fermi_level_per_eV_per_atom": 0.27, "mean_states_per_eV_per_atom_in_ranges_from_the_fermi_level": {"−1.5 to 0 eV": 0.31, "−0.3 to 0 eV": 0.21, "0 to 0.3 eV": 0.29, "0 to 1.5 eV": 0.28}, "shares_at_the_fermi_level_percent": {"Sr 4d": 29, "Zn 3d": 2, "the rest": 69}, "states_at_the_fermi_level_per_eV_per_atom_of_its_element": {"Sr 4d": 0.54, "Zn 3d": 0.007}}, "ground_state": {"method": "r²SCAN", "program": "our DFT code", "energy_above_hull_meV_per_atom": 66, "magnetic_order": "none"}, "notes_on_the_results": {"notes": ["Within 1.5 eV of the Fermi level the density of states, per eV and atom and averaged over about 0.1 eV, is highest (0.39) at −0.90 eV. Within 1.5 eV of the Fermi level it is lowest (0.20) at −0.15 eV.", "The rest of the states lies in shells that aren't named, such as most elements' outer s, or in no orbital, as between the atoms. At the Fermi level it is so large that the named shells are a poor description. Most metals' empty p shells aren't projected on, so their neighbours' counts and shares take in part of that weight."]}, "run_times": {"this_property": ["Our DFT code, r²SCAN single point with density of states, 2 runs (28 atoms, 112 k-points, 624-point k-mesh for the density of states): 2.2 to 2.7 min each on 16 vCPUs (Intel Xeon).", "Of these, the runs added for the analysis of the shells (methods run: r²SCAN) used 36 vCPU-minutes.", "Of these, the runs added for the analysis of the Fermi level (methods run: r²SCAN) used 43 vCPU-minutes.", "A calculation may also rest on runs that weren't added for it."]}}